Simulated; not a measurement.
{"formula": "C14H13BrF4N2O", "space_group": "P-1", "property": "electric field gradients and quadrupole couplings", "method": {"name": "r²SCAN+rVV10", "program": "dft", "known_error": "In our tests on 74 crystals, 83 quadrupole couplings of various elements lay typically 10% from the measured ones, and within 25% four times in five, though small ones can be far off."}, "notes": ["The gradients are for atoms at rest. Vzz is the tensor's principal value of largest size. A coupling is the size of eQVzz/h, for the isotope's tabulated quadrupole moment Q (Stone, IAEA, INDC(NDS)-0833, 2021). A site's number counts its element's sites in the structure's order.", "Our tests had no ²H, and no ¹⁴N in a molecule. Where water or a CH₃, NH₃ or NH₄ group turns, a measured coupling is an average, and can be far smaller.", "The remaining notes are on the crystal's structure and ground state.", "In a crystal of molecules, the gap in r²SCAN+rVV10 was typically 35 to 45% narrower than by G₀W₀ in our tests."], "caution": "Some of these results are doubtful; see the notes after them.", "values": {"sites": {"C1": {"Vzz_1e21_V_per_m2": 4.61, "asymmetry": 0.26}, "C2": {"Vzz_1e21_V_per_m2": 3.88, "asymmetry": 0.6}, "C3": {"Vzz_1e21_V_per_m2": -2.21, "asymmetry": 0.26}, "C4": {"Vzz_1e21_V_per_m2": 0.84, "asymmetry": 0.75}, "C5": {"Vzz_1e21_V_per_m2": 0.89, "asymmetry": 0.43}, "C6": {"Vzz_1e21_V_per_m2": 2.66, "asymmetry": 0.68}, "C7": {"Vzz_1e21_V_per_m2": 2.72, "asymmetry": 0.53}, "C8": {"Vzz_1e21_V_per_m2": 0.91, "asymmetry": 0.83}, "C9": {"Vzz_1e21_V_per_m2": 2.39, "asymmetry": 0.3}, "C10": {"Vzz_1e21_V_per_m2": 4.62, "asymmetry": 0.22}, "C11": {"Vzz_1e21_V_per_m2": 4.22, "asymmetry": 0.5}, "C12": {"Vzz_1e21_V_per_m2": 2.63, "asymmetry": 0.74}, "C13": {"Vzz_1e21_V_per_m2": 0.92, "asymmetry": 0.18}, "C14": {"Vzz_1e21_V_per_m2": 2.66, "asymmetry": 0.58}, "H1": {"Vzz_1e21_V_per_m2": 2.78, "asymmetry": 0.03, "isotope": "2H", "quadrupole_coupling_size_MHz": 0.192, "highest_NQR_line_MHz": 0.145}, "H2": {"Vzz_1e21_V_per_m2": 2.81, "asymmetry": 0.03, "isotope": "2H", "quadrupole_coupling_size_MHz": 0.194, "highest_NQR_line_MHz": 0.147}, "H3": {"Vzz_1e21_V_per_m2": 2.71, "asymmetry": 0.03, "isotope": "2H", "quadrupole_coupling_size_MHz": 0.187, "highest_NQR_line_MHz": 0.142}, "H4": {"Vzz_1e21_V_per_m2": 2.82, "asymmetry": 0.04, "isotope": "2H", "quadrupole_coupling_size_MHz": 0.195, "highest_NQR_line_MHz": 0.148}, "H5": {"Vzz_1e21_V_per_m2": 1.68, "asymmetry": 0.16, "isotope": "2H", "quadrupole_coupling_size_MHz": 0.116, "highest_NQR_line_MHz": 0.092}, "H6": {"Vzz_1e21_V_per_m2": 2.83, "asymmetry": 0.04, "isotope": "2H", "quadrupole_coupling_size_MHz": 0.196, "highest_NQR_line_MHz": 0.149}, "H7": {"Vzz_1e21_V_per_m2": 2.81, "asymmetry": 0.03, "isotope": "2H", "quadrupole_coupling_size_MHz": 0.194, "highest_NQR_line_MHz": 0.147}, "H8": {"Vzz_1e21_V_per_m2": 2.83, "asymmetry": 0.03, "isotope": "2H", "quadrupole_coupling_size_MHz": 0.196, "highest_NQR_line_MHz": 0.149}, "H9": {"Vzz_1e21_V_per_m2": 2.86, "asymmetry": 0.04, "isotope": "2H", "quadrupole_coupling_size_MHz": 0.198, "highest_NQR_line_MHz": 0.151}, "H10": {"Vzz_1e21_V_per_m2": 2.79, "asymmetry": 0.03, "isotope": "2H", "quadrupole_coupling_size_MHz": 0.193, "highest_NQR_line_MHz": 0.146}, "H11": {"Vzz_1e21_V_per_m2": 2.77, "asymmetry": 0.03, "isotope": "2H", "quadrupole_coupling_size_MHz": 0.192, "highest_NQR_line_MHz": 0.145}, "H12": {"Vzz_1e21_V_per_m2": 2.76, "asymmetry": 0.04, "isotope": "2H", "quadrupole_coupling_size_MHz": 0.19, "highest_NQR_line_MHz": 0.145}, "H13": {"Vzz_1e21_V_per_m2": 2.73, "asymmetry": 0.04, "isotope": "2H", "quadrupole_coupling_size_MHz": 0.188, "highest_NQR_line_MHz": 0.143}, "O": {"Vzz_1e21_V_per_m2": 15.5, "asymmetry": 0.42, "isotope": "17O", "quadrupole_coupling_size_MHz": 9.58, "highest_NQR_line_MHz": 2.78}, "N1": {"Vzz_1e21_V_per_m2": -7.96, "asymmetry": 0.28, "isotope": "14N", "quadrupole_coupling_size_MHz": 3.94, "highest_NQR_line_MHz": 3.23}, "N2": {"Vzz_1e21_V_per_m2": -9.76, "asymmetry": 0.39, "isotope": "14N", "quadrupole_coupling_size_MHz": 4.83, "highest_NQR_line_MHz": 4.09}, "Br": {"Vzz_1e21_V_per_m2": 86.2, "asymmetry": 0.08, "Vzz_axis": "towards a neighbouring C", "isotope": "79Br", "quadrupole_coupling_size_MHz": 643, "highest_NQR_line_MHz": 322}, "F1": {"Vzz_1e21_V_per_m2": 28.8, "asymmetry": 0.14}, "F2": {"Vzz_1e21_V_per_m2": 28.6, "asymmetry": 0.13}, "F3": {"Vzz_1e21_V_per_m2": 28.6, "asymmetry": 0.1}, "F4": {"Vzz_1e21_V_per_m2": 28.5, "asymmetry": 0.15}}}, "structure": {"cell": {"a": 4.481, "b": 11.971, "c": 13.24, "alpha": 81.87, "beta": 82.57, "gamma": 88.81}, "sites": [["C", "2i", 0.0404, 0.3647, 0.2673], ["C", "2i", 0.0524, 0.656, 0.824], ["C", "2i", 0.0685, 0.697, 0.6378], ["C", "2i", 0.1144, 0.0794, 0.636], ["C", "2i", 0.09, 0.9669, 0.1386], ["C", "2i", 0.1077, 0.8468, 0.3111], ["C", "2i", 0.2126, 0.8707, 0.2057], ["C", "2i", 0.2396, 0.3549, 0.8343], ["C", "2i", 0.2586, 0.7408, 0.8254], ["C", "2i", 0.2776, 0.7811, 0.6404], ["C", "2i", 0.3701, 0.8021, 0.7317], ["C", "2i", 0.4211, 0.6901, 0.3238], ["C", "2i", 0.4775, 0.4087, 0.607], ["C", "2i", 0.4701, 0.2841, 0.7808], ["H", "2i", -0.0197, 1.0047, 0.3605], ["H", "2i", 0.0504, 0.3757, 0.7908], ["H", "2i", 0.1326, 0.0548, 0.8787], ["H", "2i", 0.0643, 0.0429, 0.1755], ["H", "2i", 0.079, 0.7155, 0.4847], ["H", "2i", 0.1739, 0.1144, 0.5558], ["H", "2i", 0.1552, 0.3108, 0.9098], ["H", "2i", 0.2375, 0.9851, 0.0663], ["H", "2i", 0.2979, 0.456, 0.6453], ["H", "2i", 0.3192, 0.0685, 0.6731], ["H", "2i", 0.3384, 0.4346, 0.845], ["H", "2i", 0.3343, 0.5339, 0.4211], ["H", "2i", 0.3989, 0.3804, 0.5402], ["O", "2i", 0.0322, 0.3257, 0.4471], ["N", "2i", 0.2126, 0.7566, 0.3672], ["N", "2i", 0.4224, 0.8055, 0.1624], ["Br", "2i", 0.3704, 0.774, 0.9499], ["F", "2i", 0.0596, 0.4078, 0.0891], ["F", "2i", 0.2429, 0.4463, 0.2648], ["F", "2i", 0.3865, 0.8448, 0.5521], ["F", "2i", 0.4294, 0.1154, 0.2723]], "relaxed_in": "r²SCAN+rVV10", "starting_structure": "a measured one from the Crystallography Open Database"}, "ground_state": {"method": "r²SCAN+rVV10", "program": "dft", "energy_above_hull_meV_per_atom": 331, "magnetic_order": "none"}, "notes_on_the_results": {"notes": ["By Löwdin's projections, Br's p orbital along the axis of Vzz holds 1.12 electrons, and the two across it 1.94 each on average. These counts move charge from anions to cations, so they compare only between sites with like neighbours, and to about 0.03 electron. In our tests such counts followed large changes of a gradient, but not always those of about 10%.", "Where the asymmetry is near 1, Vzz's sign and axis say little."]}, "run_times": {"this_property": ["r²SCAN+rVV10 single point with electric field gradients (70 atoms, 72 k-points): 23 s on 16 vCPUs (AMD EPYC).", "r²SCAN+rVV10 single point (70 atoms, 72 k-points): 42 s on 16 vCPUs (AMD EPYC).", "Together these used 17 vCPU-minutes."]}}